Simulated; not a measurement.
{"formula": "Ta4Au2CN", "space_group": "P-3m1", "property": "orbital make-up of the electronic states", "method": {"name": "r²SCAN, with Löwdin's projections of the states", "program": "our DFT code", "known_error": "In our tests on 61 crystals, our DFT code and VASP agreed within 0.05 eV on a centre and 1 point on a share nine times in ten, but another choice of orbitals often changes a share by 10 to 60% of itself, and typically moves a centre by 0.1 eV, or by 0.3 for an early metal's d and 0.7 for a metal's p."}, "notes": ["Our DFT code projects the states on free atoms' orbitals, made orthogonal by Löwdin's method, and our own script averages over energy, so counts and shares are approximate.", "A shell's centre is the mean energy of the middle 80% of its filled states, over all its element's atoms, and its marks are the means around their 10% and 90% points. Its count includes its share of the bonds, so a formally empty shell has one too.", "What a shell has below the lowest energy that is counted, as in the 2s bands of N, O and F, is left out, so its count can be short.", "Energies are from the Fermi level, and states are counted down to −12 eV. A shell may have gaps between its marks, so its centre is a mean and needn't be a level. Weight in a distant band can pull a mark far out, and the centre too.", "Densities of states are of both spins, and are converged to about 5%, except beside narrow peaks and in dips. Those at the Fermi level are averaged over about 0.1 eV, so beside a steep edge they take in its tail.", "The rest of the states lies in shells that aren't named, such as most elements' outer s, or in no orbital, as between the atoms. Most metals' empty p shells aren't projected on, so their neighbours' counts and shares take in part of that weight.", "These states are calculated without spin–orbit coupling, which would split Au 5d and Ta 5d."], "values": {"filled_shells": {"Ta 5d": {"electrons_per_atom": 3.7, "centre_eV": -3.37, "lower_mark_eV": -7.3, "upper_mark_eV": -0.6}, "Au 5d": {"electrons_per_atom": 9.5, "centre_eV": -4.99, "lower_mark_eV": -6.1, "upper_mark_eV": -3.0}, "C 2p": {"electrons_per_atom": 3.3, "centre_eV": -5.14, "lower_mark_eV": -7.1, "upper_mark_eV": -3.3}, "N 2p": {"electrons_per_atom": 4.0, "centre_eV": -7.35, "lower_mark_eV": -8.8, "upper_mark_eV": -4.7}}, "states_at_the_fermi_level_per_eV_per_atom": 0.43, "mean_states_per_eV_per_atom_in_ranges_from_the_fermi_level": {"−1.5 to 0 eV": 0.49, "−0.3 to 0 eV": 0.49, "0 to 0.3 eV": 0.38, "0 to 1.5 eV": 0.42}, "shares_at_the_fermi_level_percent": {"Ta 5d": 72, "Au 5d": 9, "N 2p": 3, "C 2p": 2, "the rest": 13}, "states_at_the_fermi_level_per_eV_per_atom_of_its_element": {"Ta 5d": 0.62, "Au 5d": 0.15, "C 2p": 0.084, "N 2p": 0.12}}, "structure": {"cell": {"a": 3.15, "c": 13.613}, "sites": [["Ta", "2d", "1/3", "2/3", 0.0874], ["Ta", "2d", "1/3", "2/3", 0.4156], ["Au", "2d", "1/3", "2/3", 0.7473], ["C", "1a", 0, 0, 0], ["N", "1b", 0, 0, 0.5]], "relaxed_in": "r²SCAN", "starting_structure": "a calculated one from the Open Quantum Materials Database"}, "ground_state": {"method": "r²SCAN", "program": "our DFT code", "energy_above_hull_meV_per_atom": 103, "magnetic_order": "none"}, "notes_on_the_results": {"notes": ["Within 1.5 eV of the Fermi level the density of states, per eV and atom and averaged over about 0.1 eV, is highest (0.88) at the lower end of that range. Within 1.5 eV of the Fermi level it is lowest (0.23) at +0.70 eV."]}, "run_times": {"this_property": ["Our DFT code, r²SCAN single point with density of states (8 atoms, 507 k-points, 2,880-point k-mesh for the density of states): 13 s on 16 vCPUs (AMD EPYC)."]}}